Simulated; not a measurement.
{"formula": "CrRhIr", "space_group": "I4mm", "property": "electric field gradients and quadrupole couplings", "method": {"name": "r²SCAN", "program": "dft", "known_error": "These runs use the DFT code's usual PAW data, as the ground state did."}, "notes": ["The gradients are for atoms at rest. Vzz is the tensor's principal value of largest size. A coupling is the size of eQVzz/h, for the isotope's tabulated quadrupole moment Q (Stone, IAEA, INDC(NDS)-0833, 2021).", "Spin–orbit coupling is left out, which can move the gradients at and beside Ir. In our tests it moved some heavy elements' by next to nothing, and Bi's in Bi₂Se₃ by over half.", "The gradients are those of the magnetic state, whose order, uneven filling of the orbitals or slight distortion can give a site a gradient or an asymmetry that the structure's symmetry forbids. Where it makes a site's atoms differ, the largest is given. An NQR line leaves out the hyperfine field of that order, which would split it.", "The remaining notes are on the crystal's structure and ground state.", "r²SCAN puts the magnetic metals Cr, Fe and Co too low in energy beside many of their compounds, so one that has been made can seem unstable, most of all where that element is among its competing phases.", "r²SCAN can give a metal moments that are too large, or that the real one lacks, and can choose the wrong order.", "r²SCAN's large moments on Cr made several metals' volumes over 5% too large in our tests."], "caution": "Some of these results are doubtful; see the notes after them.", "structure": {"cell": {"a": 2.684, "c": 11.367}, "sites": [["Cr", "2a", 0, 0, 0], ["Rh", "2a", 0, 0, 0.3353], ["Ir", "2a", 0, 0, 0.6632]], "relaxed_in": "r²SCAN", "starting_structure": "a calculated one from the Alexandria database"}, "values": {"sites": {"Cr": {"Vzz_1e21_V_per_m2": -1.76, "asymmetry": 0.04, "isotope": "53Cr", "quadrupole_coupling_size_MHz": 6.38, "highest_NQR_line_MHz": 3.19}, "Rh": {"Vzz_1e21_V_per_m2": -0.9, "asymmetry": 0.66}, "Ir": {"Vzz_1e21_V_per_m2": 5.3, "asymmetry": 0.42, "Vzz_axis": "along c", "isotope": "191Ir", "quadrupole_coupling_size_MHz": 105, "highest_NQR_line_MHz": 53.8}}}, "ground_state": {"method": "r²SCAN", "program": "dft", "energy_above_hull_meV_per_atom": 57, "magnetic_order": "antiferromagnetic"}, "notes_on_the_results": {"notes": ["By Löwdin's projections in the DFT code, Ir's d orbitals hold 7.90 electrons, and dxy + dx²−y² − (dxz + dyz)/2 − dz² is −0.05, with z along the axis of Vzz. These counts move charge from anions to cations, so they compare only between sites with like neighbours, and to about 0.03 electron. A positive imbalance makes Vzz more positive, but uneven p orbitals, which aren't counted, often outweigh it.", "The gradient at Ir is less sure than the known error says.", "At Cr and Rh, a coarser mesh of k-points may change the gradient by up to a quarter, or by 0.04 × 10²¹ V/m² where it is small."]}, "run_times": {"this_property": ["r²SCAN single point with electric field gradients (6 atoms, 4,500 k-points, spin-polarised): 2.5 min on 16 vCPUs (Intel Xeon).", "r²SCAN single point with electric field gradients on a coarser k-mesh as a check (6 atoms, 2,304 k-points, spin-polarised): 2.0 min on 4 vCPUs (Intel Xeon).", "r²SCAN single point (6 atoms, 972 k-points, spin-polarised): 56 s on 4 vCPUs (AMD EPYC).", "Together these used 52 vCPU-minutes."]}}